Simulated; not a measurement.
{"formula": "Np2O2Cl4F", "space_group": "C2/m", "property": "magnetic ordering temperature, exchange couplings and magnons", "method": {"name": "r²SCAN+U (U = 1 eV on Np) fit to collinear orders' energies, with a classical Monte Carlo", "program": "The DFT code and UppASD 6.0.2", "known_error": "Our tests had too few crystals with such spins to give its error."}, "notes": ["These values belong to the calculated collinear order, which may well not be the real one, and another order would have others.", "The couplings are from the energies of collinear orders, with the relaxed crystal held. 23 runs were made, in cells of up to 72 atoms. The k-meshes have 6 to 16 points.", "The Curie–Weiss temperature is much rougher than an ordering temperature, and can have the wrong sign where couplings compete.", "With a U the couplings and magnons may still be too strong. Classical spins order too low, which can hide that in the temperature.", "An element's sites are numbered as they come in the structure.", "The remaining notes are on the crystal's structure and ground state.", "The ground state's moments on neptunium are the spins alone, without the orbital moments that spin–orbit coupling brings. The real moments on neptunium, and their order, may be quite different, or they may vanish.", "r²SCAN+U can choose the wrong magnetic order, or give one to a crystal that really has none.", "With a U, an order of the f orbitals can distort a crystal far more than it really does."], "caution": "The crystal's structure or ground state is in some doubt; see the notes after the results.", "values": {"curie_temperature_K": null}, "structure": {"cell": {"a": 12.266, "b": 8.403, "c": 8.251, "beta": 96.73}, "sites": [["Np", "4i", 0.1852, 0, 0.2433], ["Np", "4i", 0.1868, 0, 0.7427], ["O", "4i", 0.1736, 0, 0.4698], ["O", "4i", 0.1972, 0, 0.0181], ["Cl", "8j", 0.1263, 0.3138, 0.1994], ["Cl", "8j", 0.1288, 0.3053, 0.6841], ["F", "4i", 0.0107, 0, 0.7757]], "relaxed_in": "r²SCAN+U (U = 1 eV on Np)", "starting_structure": "a calculated one, made by putting other elements into a structure from the Materials Project or the Crystallography Open Database and relaxing it with the learned potential PET-OMat"}, "ground_state": {"method": "r²SCAN+U", "program": "dft", "energy_above_hull_meV_per_atom": 0, "magnetic_order": "ferromagnetic", "kind_of_order_is_decided_in_this_method": false}, "notes_on_the_results": {"notes": ["Because of the f moments of Np, none of the figures below is given as a value.", "They are fitted to E = −Σ J e·e over pairs of unit vectors, so a positive J favours parallel spins. There are 16 couplings, out to 8.1 Å, which take in those of longer bonds. Of the couplings, 11 are too small to tell from none, and taken as none. The fit misses the energies by 0.07 meV per spin, where those energies span 1.5 meV per spin. With only 7 of the couplings it misses by 0.08, so the others may be standing in for something else, and the results are rough. The spins are Np2 3.0 and Np1 2.0 μB, by the orders' net moments. Spin–orbit coupling is left out, and the functional describes the f moments of Np badly, so what follows may be far from the truth. One of the orders lies 0.34 meV per spin below the calculated order.", "The chief couplings in meV, each with the first atom's number of such neighbours: Np2–Np1 −0.49 (1 at 4.13 Å), +0.41 (1 at 4.13 Å), +0.26 (2 at 4.48 Å), −0.11 (1 at 4.58 Å); Np1–Np1 +0.05 (4 at 7.43 Å).", "All of one atom's couplings add up to: Np2 +0.34, Np1 +0.55 meV.", "Cooled in UppASD, the model ends in a spiral with a period of about 14 Å, 0.49 meV per spin below this order. That gain is 69.0% of the cooled state's energy. In that state the Np2–Np1 pairs at 4.13 Å that are parallel in this order have a mean cosine of 0.00, and the Np2–Np1 pairs at 4.58 Å that are parallel in this order have a mean cosine of −0.20.", "In a classical Monte Carlo (UppASD) the cooled state orders at 2.4 K, against 5.5 K in mean field. That state isn't the collinear order that was calculated. The Curie–Weiss temperature is +1.5 K for these classical spins.", "With the same couplings, quantum spins that all had one S would have mean-field and Curie–Weiss temperatures (S + 1)/S times as large as these classical ones. But the model's moments differ in size, and if the real spins do too, no such factor holds.", "The remaining notes are on the crystal's structure and ground state.", "The crystal's relaxation began in space group Cmmm with 9 atoms in the primitive cell, and didn't keep that symmetry.", "The magnetic order is undecided, since the lowest states are too close to rank with confidence.", "The gap depends on the order: in r²SCAN+U and on the same k-points, another state, with opposed spins and no net moment, has a gap that is 0.14 eV wider."]}, "run_times": {"this_property": ["r²SCAN+U single point, 23 runs (spin-polarised): from 66 s (36 atoms, 16 k-points) to 12 min (72 atoms, 8 k-points) on 16 vCPUs, summing to 2.3 h.", "UppASD, classical Heisenberg Monte Carlo temperature scan with the model's ground state (8 spins and 28 couplings per cell, supercells of some thousands of spins): 27 s on 16 vCPUs (Intel Xeon).", "Together these used 37 vCPU-hours."]}}